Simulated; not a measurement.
{"conductor": "Mo (bcc)", "boundary": "Σ11 (113)[1-10] symmetric tilt boundary", "disorientation_deg": 50.5, "guest": "Si", "series": ["The resistance that guests add to the Σ11 (113)[1-10] symmetric tilt boundary of Mo (bcc)", "The resistance that Si adds to conductors' grain boundaries"], "method": "Landauer transmission at zero bias between two semi-infinite perfect crystals, from plane-wave PAW DFT in our DFT code, in r²SCAN, PBEsol and LAK (the meta-GGA of Lebeda, Aschebrock and Kümmel), all on one structure. The junction's potential comes from a slab of 104 atoms, with about 15 Å or more of each crystal, k-points that span 38 Å or more, a Gaussian smearing of 0.1 eV and no search for lower electronic states. Each crystal's potential comes from a bulk run of its own. The plane waves fade out smoothly around 450 eV in r²SCAN, 300 eV in PBEsol and 570 eV in LAK. The conductance per area, G, is averaged over the electrons' energies at 300 K, with the atoms at rest, and is summed over 885 inequivalent k-points in r²SCAN, which the program refined. With G₁ and G₂ the perfect crystals' ballistic conductances, the specific resistance is 1/G − (1/G₁ + 1/G₂)/2, a formula that takes the arriving electrons' directions to be randomised. 1 fΩ m² is 10⁻¹⁵ Ω m². Those sizes and methods are of the cell with 3.04 guests per nm². The clean boundary has the same cutoffs, in its own repeat.", "structure_found_by": "The clean boundary is flat, ordered and at 0 K. 5,109 trials on interatomic potentials, ranked by the learned potential PET-MAD, proposed its forms. r²SCAN relaxed the best in a periodic bicrystal, whose boundaries are about 14 Å apart, and this is the lowest that ended soundly, or the simplest that ties with it. It was then set between two perfect crystals at r²SCAN's lattice, which were held at the offset of that bicrystal's grains, and r²SCAN relaxed the 19 Å between them again, in a slab with about 7 Å or more of each. At 1.01 guests per nm², a learned potential proposed the guest's sites, r²SCAN relaxed 7 of them, and the lowest sound one was taken. Each denser cell starts from that site in a smaller repeat, with no new search, so it needn't be the lowest form at its coverage, and whether it would form wasn't calculated. Every cell was relaxed as a bicrystal with guests at one of its two boundaries, whose grains could part and slide, and then between perfect crystals as the clean one was. The guests are an ordered array, and not a random one. The dilute guest had no moment over 0.1 μB, so no cell has spin.", "tests": "On 15 ordered grain boundaries in 11 conductors, 25 Å of each crystal in the slab changed the resistance by at most 0.5%. Relaxing a region about 10 Å thicker around each of those boundaries changed its resistance by at most 2%. As a second code, SIESTA with TBtrans repeated 200 of our smaller ordered boundaries in PBEsol, on the same structures and by the same formula. Of those, 95 had a guest, and 183 were drawn at random. It gave no result on 2 more. Our DFT code's whole resistance differed from SIESTA's by a median 1.3%, and by at most 20%. In seven null tests, in which the guest was the host's own atom in a shaken supercell, the resistance came within 1.5% of the clean boundary's, and our margin for a real change is twice that. Without the refined run, what the guests add in the main method moved by a median 0.2% of the clean boundary's resistance, and by at most 3%, in 51 cells of 19 cases. A null test at copper's coherent twin was then 3.6% off, so without that run the margin is 7% at a boundary that reflects under a tenth.", "lab_check": "We found no usable measurement of what a known amount of an impurity adds to a boundary's resistance. On elemental metals' clean boundaries this method missed its lab check, as in earlier studies, since real polycrystals resisted up to several times as much.", "the_dilute_site": {"about": "In r²SCAN, PBEsol and RPBE, on r²SCAN's structures, scaled to each method's lattice, at a fixed length and at 0 K. A negative energy favours the boundary over the guest's lowest site in the bulk. In 20 tests, twice the area moved such an energy by about 0.04 eV on average (3 to 6% of the mean size), and by 0.2 eV at most. The lab check above isn't of these energies.", "sort": "in place of Mo", "distance_from_the_boundary's_plane_A": 0.17, "segregation_energy_eV": {"r²SCAN": -1.39, "PBEsol": -1.25, "RPBE": -1.26}}, "by_coverage": [{"guests_per_nm2": 1.01, "guests'_spacing_along_their_rows_and_between_those_A": [10.0, 9.9], "doubts": ["Some of these results are doubtful; see the notes after them."], "results": {"r²SCAN": {"specific_resistance_fOhm_m2": 0.879, "conductance_per_fOhm_m2": 0.5884, "perfect_crystal's_ballistic_conductance_per_fOhm_m2": 1.22, "percent_of_channels_reflected": 51.7, "program's_estimate_of_the_k_sum's_error_in_the_conductance_percent": 0.8}, "PBEsol": {"specific_resistance_fOhm_m2": 0.845, "conductance_per_fOhm_m2": 0.6104, "perfect_crystal's_ballistic_conductance_per_fOhm_m2": 1.26, "percent_of_channels_reflected": 51.6, "program's_estimate_of_the_k_sum's_error_in_the_conductance_percent": 0.8}, "LAK": {"specific_resistance_fOhm_m2": 0.924, "conductance_per_fOhm_m2": 0.5634, "perfect_crystal's_ballistic_conductance_per_fOhm_m2": 1.18, "percent_of_channels_reflected": 52.1, "program's_estimate_of_the_k_sum's_error_in_the_conductance_percent": 0.9}}, "clean_boundary's_specific_resistance_fOhm_m2": {"r²SCAN": 0.858, "PBEsol": 0.817, "LAK": 0.91}, "added_resistance_fOhm_m2": {"r²SCAN": 0.022, "PBEsol": 0.028, "LAK": 0.014}, "added_as_percent_of_the_clean": {"r²SCAN": 3, "PBEsol": 3, "LAK": 2}, "agreement": "The change is within our margin of 3% in some of the methods.", "in_r²SCAN": {"guest's_neighbours_within_1.25_times_its_shortest_bonds_A": {"Mo": [2.49, 2.52, 2.63, 2.63, 2.63, 2.63, 2.63, 2.84, 2.86, 2.92, 2.92]}, "widening_over_the_clean_boundary_A": -0.04, "grains'_slide_from_the_start_A": 0.01, "largest_change_in_a_distance_under_3.5_A_from_the_start_A": 0.03, "guest's_Bader_charge_e": -0.64}, "notes_on_the_results": {"doubts": ["In r²SCAN and PBEsol and LAK this cell or the clean one lacks the second, refined self-consistent run, so their difference is less sure.", "In the transmission's longer slab r²SCAN leaves a force of 0.14 eV/Å on a relaxed atom."]}}, {"guests_per_nm2": 3.04, "guests'_spacing_along_their_rows_and_between_those_A": [4.5, 7.4], "doubts": ["Some of these results are doubtful; see the notes after them."], "results": {"r²SCAN": {"specific_resistance_fOhm_m2": 1.12, "conductance_per_fOhm_m2": 0.5143, "perfect_crystal's_ballistic_conductance_per_fOhm_m2": 1.22, "percent_of_channels_reflected": 57.9, "program's_estimate_of_the_k_sum's_error_in_the_conductance_percent": 0.7}, "PBEsol": {"specific_resistance_fOhm_m2": 1.07, "conductance_per_fOhm_m2": 0.5374, "perfect_crystal's_ballistic_conductance_per_fOhm_m2": 1.26, "percent_of_channels_reflected": 57.3, "program's_estimate_of_the_k_sum's_error_in_the_conductance_percent": 0.8}, "LAK": {"specific_resistance_fOhm_m2": 1.2, "conductance_per_fOhm_m2": 0.4876, "perfect_crystal's_ballistic_conductance_per_fOhm_m2": 1.18, "percent_of_channels_reflected": 58.6, "program's_estimate_of_the_k_sum's_error_in_the_conductance_percent": 0.8}}, "clean_boundary's_specific_resistance_fOhm_m2": {"r²SCAN": 0.858, "PBEsol": 0.817, "LAK": 0.91}, "added_resistance_fOhm_m2": {"r²SCAN": 0.267, "PBEsol": 0.25, "LAK": 0.291}, "added_as_percent_of_the_clean": {"r²SCAN": 31, "PBEsol": 31, "LAK": 32}, "agreement": "All 3 methods with a value have it raise the resistance, by 31% to 32%.", "in_r²SCAN": {"guest's_neighbours_within_1.25_times_its_shortest_bonds_A": {"Mo": [2.49, 2.49, 2.58, 2.61, 2.61, 2.62, 2.62, 2.77, 2.78, 3.03, 3.03]}, "widening_over_the_clean_boundary_A": -0.18, "grains'_slide_from_the_start_A": 0.11, "largest_change_in_a_distance_under_3.5_A_from_the_start_A": 0.3, "guest's_Bader_charge_e": -0.62}, "notes_on_the_results": {"doubts": ["In r²SCAN and PBEsol and LAK this cell or the clean one lacks the second, refined self-consistent run, so their difference is less sure.", "In the transmission's longer slab r²SCAN leaves a force of 0.17 eV/Å on a relaxed atom."]}}], "the_boundary": {"about": "In r²SCAN, for the clean boundary in the periodic bicrystal. A bond joins atoms within 3.8 Å. An atom is disturbed if its neighbours lie, as a root mean square, over a tenth of the shortest bond from their places in either grain.", "lattice_constants_A": [3.151, 3.151, 3.151], "energy_J_m2": 2.032, "excess_volume_A3_per_A2": 0.28, "repeat's_area_A2": 32.9, "the_boundary's_plane_is": "no mirror or glide plane", "disturbed_atoms_per_nm2": 27.3, "net_bonds_missing_per_nm2": 12.1, "shortest_distances_A": {"bicrystal": {"Mo–Mo": 2.47}, "bulk": {"Mo–Mo": 2.73}}}, "structure_at_3.04_guests_per_nm2": {"guest's_place_among_the_atoms_between_counted_from_0": 21, "repeat_in_the_plane_A": [[4.4559, 0.0, 0.0], [-2.2279, 7.3892, 0.0]], "lower_crystal": {"fills_the_heights_below_A": 3.888, "vectors_A": [[-4.4559, 0.0, 0.0], [-2.2279, -7.3892, 0.0], [0.0, -2.687, 0.475]], "atoms_A": [["Mo", 1.114, 3.742, 6.975]]}, "atoms_between_A": [["Mo", 1.114, 5.087, 4.107], ["Mo", 1.114, 2.392, 4.593], ["Mo", -1.114, 7.089, 5.068], ["Mo", -1.114, 4.401, 5.55], ["Mo", 3.342, 1.711, 6.015], ["Mo", 1.114, 6.415, 6.504], ["Mo", 1.114, 3.733, 6.954], ["Mo", 1.114, 1.037, 7.45], ["Mo", -1.114, 5.739, 7.93], ["Mo", 3.342, 3.059, 8.405], ["Mo", 3.342, 0.368, 8.869], ["Mo", 1.114, 5.054, 9.357], ["Mo", 1.114, 2.43, 9.775], ["Mo", -1.114, 7.045, 10.273], ["Mo", -1.113, 4.403, 10.826], ["Mo", 3.342, 1.73, 11.187], ["Mo", 1.114, 6.35, 11.735], ["Mo", 1.114, 3.788, 12.247], ["Mo", 1.115, 1.05, 12.42], ["Mo", -1.114, 5.845, 13.533], ["Mo", 3.342, 3.082, 13.664], ["Si", 3.343, 0.502, 13.686], ["Mo", 1.115, 1.045, 14.934], ["Mo", 1.114, 3.81, 15.093], ["Mo", 1.114, 6.369, 15.651], ["Mo", 3.342, 1.752, 16.163], ["Mo", -1.113, 4.425, 16.505], ["Mo", -1.113, 7.059, 17.089], ["Mo", 1.115, 2.448, 17.562], ["Mo", 1.114, 5.072, 17.993], ["Mo", 3.342, 0.388, 18.49], ["Mo", 3.342, 3.074, 18.949], ["Mo", -1.113, 5.749, 19.418], ["Mo", 1.115, 1.048, 19.904], ["Mo", 1.114, 3.741, 20.385], ["Mo", 1.114, 6.424, 20.854], ["Mo", 3.342, 1.721, 21.34], ["Mo", -1.113, 4.411, 21.801], ["Mo", -1.113, 7.099, 22.284], ["Mo", 1.114, 2.403, 22.762]], "upper_crystal": {"fills_the_heights_above_A": 22.991, "vectors_A": [[4.4559, 0.0, 0.0], [2.2279, 7.3892, 0.0], [0.0, 2.687, 0.475]], "atoms_A": [["Mo", 1.114, 3.746, 20.378]]}}, "run_times": ["r²SCAN relaxation between two leads, in our DFT code (70 atoms): 14 s on one H200.", "r²SCAN relaxation of a bicrystal and its third vector, in our DFT code, 2 runs (168 atoms): 177 to 323 s each on 32 vCPUs (AMD EPYC, Intel Xeon).", "r²SCAN relaxation between two leads, in our DFT code, 2 runs (70 to 210 atoms): 152 to 431 s each on 32 vCPUs (AMD EPYC, Intel Xeon).", "r²SCAN transmission in our DFT code, 2 runs (104 to 312 atoms): 114 to 662 s each on one H100.", "PBEsol transmission in our DFT code (312 atoms): 719 s on one H100.", "LAK transmission in our DFT code, 2 runs (104 to 312 atoms): 178 to 1,007 s each on one H100.", "r²SCAN transmission in our DFT code (104 atoms): 1,622 s on 32 vCPUs (Intel Xeon).", "PBEsol transmission in our DFT code, 2 runs (104 atoms): 939 to 1,150 s each on 32 vCPUs (AMD EPYC, AMD EPYC 9755).", "LAK transmission in our DFT code (104 atoms): 2,989 s on 32 vCPUs (Intel Xeon).", "r²SCAN relaxation of a bicrystal and its third vector, in our DFT code, 2 runs (56 atoms): 43 to 238 s each on 16 vCPUs (AMD EPYC, AMD EPYC 9755)."]}